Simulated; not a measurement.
{"formula": "Li2CuHgF6", "space_group": "P2_1/c", "property": "magnetic ordering temperature, exchange couplings and magnons", "method": {"name": "r²SCAN+U (U = 3 eV on Cu) fit to collinear orders' energies, with a classical Monte Carlo", "program": "The DFT code and UppASD 6.0.2", "known_error": "Our tests had too few crystals with such spins to give its error."}, "notes": ["These values belong to the calculated collinear order, which may well not be the real one, and another order would have others.", "The couplings are from the energies of collinear orders, with the relaxed crystal held. 17 runs were made, in cells of up to 40 atoms. The k-meshes have 18 to 36 points.", "The Curie–Weiss temperature is much rougher than an ordering temperature, and can have the wrong sign where couplings compete.", "With the same couplings, quantum spins S would have mean-field and Curie–Weiss temperatures (S + 1)/S times as large as these classical ones.", "With a U the couplings and magnons may still be too strong. Classical spins order too low, which can hide that in the temperature.", "The values leave out spin–orbit coupling.", "The remaining notes are on the crystal's structure and ground state.", "In our tests on five chlorides and bromides, the gap in r²SCAN with a U was up to 1.5 eV too narrow. We have tested no fluoride, whose gap may be several eV too narrow.", "r²SCAN+U can choose the wrong magnetic order, or give one to a crystal that really has none."], "caution": "Some of these results are doubtful; see the notes after them.", "structure": {"cell": {"a": 5.265, "b": 5.312, "c": 9.473, "beta": 119.97}, "sites": [["Li", "4e", 0.2794, 0.0042, 0.7503], ["Cu", "2a", 0, 0, 0], ["Hg", "2d", 0.5, 0, 0.5], ["F", "4e", 0.0329, 0.1864, 0.4133], ["F", "4e", 0.2438, 0.6385, 0.4217], ["F", "4e", 0.3946, 0.1562, 0.2461]], "relaxed_in": "r²SCAN+U (U = 3 eV on Cu)", "starting_structure": "a calculated one from the Alexandria database"}, "values": {"neel_temperature_K": null}, "ground_state": {"method": "r²SCAN+U", "program": "dft", "energy_above_hull_meV_per_atom": 46, "magnetic_order": "antiferromagnetic", "kind_of_order_is_decided_in_this_method": false}, "notes_on_the_results": {"notes": ["Without a U, this fit gave KCuF₃ five times its measured temperature, so with spins on Cu none of the figures below is given as a value.", "They are fitted to E = −Σ J e·e over pairs of unit vectors, so a positive J favours parallel spins. There are 6 couplings, out to 8.2 Å, which take in those of longer bonds. Of the couplings, 1 is too small to tell from none, and taken as none. The fit has no separate term for one bond within that reach, at 7.48 Å, so its coupling is either missing or taken in by others. The fit misses the energies by 0.00 meV per spin, where those energies span 0.59 meV per spin. The spins are Cu 1.0 μB, by the orders' net moments.", "The chief couplings in meV, each with the first atom's number of such neighbours and how their spins lie: Cu–Cu −0.07 (2 at 5.27 Å, opposed), −0.19 (2 at 5.31 Å, opposed), +0.02 (4 at 5.43 Å, half opposed), +0.01 (4 at 5.68 Å, half opposed), 0.00 (2 at 7.48 Å, parallel).", "All of one atom's couplings add up to: Cu +0.53 meV. In such a sum each counts as positive where it favours this order. In the model, parallel spins lie 0.47 meV per spin above this order, with the structure held.", "In the model this order is stable against every small turn, so no spiral, canting or other order lies lower.", "In a classical Monte Carlo (UppASD) it orders at 0.50 K, against 2.0 K in mean field. In one direction the order has next to no stiffness, so the Monte Carlo's figure depends much on the shape of the sample that was simulated, and isn't given as a value. The Curie–Weiss temperature is −1.6 K for these classical spins.", "Magnons, by UppASD's linear spin-wave theory without anisotropy: their band is 1.2 meV wide, and long waves travel at 0.69 km/s in the fastest direction. The long waves' speed in the slowest direction couldn't be settled.", "The remaining notes are on the crystal's structure and ground state.", "The magnetic order is undecided, since the lowest states are too close to rank with confidence."]}, "run_times": {"this_property": ["r²SCAN+U single point, 16 runs (spin-polarised): from 6 s (20 atoms, 36 k-points) to 13 s (40 atoms, 24 k-points) on 16 vCPUs (AMD EPYC), summing to 2.5 min.", "r²SCAN+U single point (20 atoms, 36 k-points, spin-polarised): 11 s on 4 vCPUs (AMD EPYC).", "UppASD, classical Heisenberg Monte Carlo temperature scan with the model's ground state and spin waves (4 spins and 28 couplings per cell, supercells of some thousands of spins): 81 s on 16 vCPUs (AMD EPYC).", "Together these used 63 vCPU-minutes."]}}